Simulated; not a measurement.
{"formula": "PdCu2Al4", "space_group": "I4/mmm", "property": "electric field gradients and quadrupole couplings", "method": {"name": "r²SCAN", "program": "our DFT code", "known_error": "In our tests on 74 crystals, 83 quadrupole couplings of various elements lay typically 10% from the measured ones, and within 25% four times in five, though small ones can be far off."}, "notes": ["The gradients are for atoms at rest. Vzz is the tensor's principal value of largest size. A coupling is the size of eQVzz/h, for the isotope's tabulated quadrupole moment Q (Stone, IAEA, INDC(NDS)-0833, 2021).", "The gradient at Pd is what is left of large parts that cancel. In our repeats of gradients over 0.3 × 10²¹ V/m² that passed our other checks, our DFT code's and VASP's sizes differed by over a quarter at 3 of 36 sites of Pd and 12 of 55 of Pt."], "caution": "Some of these results are doubtful; see the notes after them.", "values": {"sites": {"Pd": {"Vzz_1e21_V_per_m2": -4.39, "asymmetry": 0.0, "isotope": "105Pd", "quadrupole_coupling_size_MHz": 70.1, "highest_NQR_line_MHz": 21.0}, "Cu": {"Vzz_1e21_V_per_m2": -2.31, "asymmetry": 0.13, "Vzz_axis": "at right angles to c", "isotope": "63Cu", "quadrupole_coupling_size_MHz": 12.3, "highest_NQR_line_MHz": 6.17}, "Al": {"Vzz_1e21_V_per_m2": 2.25, "asymmetry": 0.43, "isotope": "27Al", "quadrupole_coupling_size_MHz": 7.96, "highest_NQR_line_MHz": 2.31}}}, "structure": {"cell": {"a": 5.919, "c": 5.881}, "sites": [["Pd", "2a", 0, 0, 0], ["Cu", "4c", 0, 0.5, 0], ["Al", "8f", 0.25, 0.25, 0.25]], "relaxed_in": "r²SCAN", "starting_structure": "a calculated one from the Alexandria database"}, "ground_state": {"method": "r²SCAN", "program": "our DFT code", "energy_above_hull_meV_per_atom": 84, "magnetic_order": "none"}, "notes_on_the_results": {"notes": ["Among the atoms of Cu, Vzz lies along 2 different directions.", "By Löwdin's projections, Cu's d orbitals hold 9.71 electrons, and dxy + dx²−y² − (dxz + dyz)/2 − dz² is +0.02, with z along the axis of Vzz. These counts move charge from anions to cations, so they compare only between sites with like neighbours, and to about 0.03 electron. A positive imbalance makes Vzz more positive, but uneven p orbitals, which aren't counted, often outweigh it.", "At Pd and Al, a coarser mesh of k-points may change the gradient by up to a quarter, or by 0.04 × 10²¹ V/m² where it is small."]}, "run_times": {"this_property": ["Our DFT code, r²SCAN single point with electric field gradients (7 atoms, 16×16×16 k-mesh): 7 s on 16 vCPUs (AMD EPYC).", "Our DFT code, r²SCAN single point with electric field gradients (7 atoms, 1,944 k-points): 30 s on 4 vCPUs (Intel Xeon).", "Our DFT code, r²SCAN single point (7 atoms, 864 k-points): 10 s on 4 vCPUs (AMD EPYC).", "Together these used 4.5 vCPU-minutes."]}}